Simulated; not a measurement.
{"formula": "Na4Ce3PaTe8", "space_group": "R-3m", "property": "electric field gradients and quadrupole couplings", "method": {"name": "r²SCAN+rVV10", "program": "dft", "known_error": "In our tests on 74 crystals, none a known magnet or with a U, 83 quadrupole couplings lay typically 10% from the measured ones, but small ones can be far off, and in four salts with nearly degenerate d orbitals Fe's Mössbauer splittings were mostly 1.6 to 3 times too large."}, "notes": ["The gradients are for atoms at rest. Vzz is the tensor's principal value of largest size. A coupling is the size of eQVzz/h, for the isotope's tabulated quadrupole moment Q (Stone, IAEA, INDC(NDS)-0833, 2021). A site's number counts its element's sites in the structure's order.", "Spin–orbit coupling is left out, which can move the gradients at and beside Ce, Pa and Te. In our tests it moved some heavy elements' by next to nothing, and Bi's in Bi₂Se₃ by over half.", "The remaining notes are on the crystal's structure and ground state.", "Few compounds of Pa have been made, so a missing competing phase is likelier than usual.", "r²SCAN leaves the 4f electron of trivalent Ce at the Fermi level, which can make an insulator a metal. A partly filled 4f shell has several states in r²SCAN, and a calculation can end in one that is up to 0.1 eV per atom above the lowest.", "A partly filled 5f shell has several states in r²SCAN, and a calculation can end in one that is up to 0.1 eV per atom above the lowest, with another gap and another ranking of the magnetic orders. In our tests, r²SCAN's volumes for metals with moments on uranium, plutonium or americium ran from 6% too small to 15% too large.", "The ground state's moments on protactinium are the spins alone, without the orbital moments that spin–orbit coupling brings. The real moments on protactinium, and their order, may be quite different, and in many such metals they vanish.", "r²SCAN+rVV10 can give a metal moments that are too large, or that the real one lacks, and can choose the wrong order."], "caution": "Some of these results are doubtful; see the notes after them.", "values": {"sites": {"Na1": {"Vzz_1e21_V_per_m2": -0.02}, "Na2": {"Vzz_1e21_V_per_m2": 0.06, "asymmetry": 0.88, "isotope": "23Na", "quadrupole_coupling_size_MHz": 0.146, "highest_NQR_line_MHz": 0.082}, "Ce": {"Vzz_1e21_V_per_m2": null}, "Pa": {"Vzz_1e21_V_per_m2": null}, "Te1": {"Vzz_1e21_V_per_m2": null}, "Te2": {"Vzz_1e21_V_per_m2": null}}}, "structure": {"cell": {"a": 9.105, "c": 22.246}, "sites": [["Na", "3a", 0, 0, 0], ["Na", "9e", 0.5, 0, 0], ["Ce", "9d", 0.5, 0, 0.5], ["Pa", "3b", 0, 0, 0.5], ["Te", "6c", 0, 0, 0.2484], ["Te", "18h", 0.1644, 0.8356, 0.5812]], "relaxed_in": "r²SCAN+rVV10", "starting_structure": "a calculated one from the Alexandria database"}, "ground_state": {"method": "r²SCAN+rVV10", "program": "dft", "energy_above_hull_meV_per_atom": 14, "magnetic_order": "ferromagnetic", "kind_of_order_is_decided_in_this_method": false}, "notes_on_the_results": {"notes": ["In 10²¹ V/m², Vzz comes out as +1.54 (asymmetry 0.62) at Ce and −8.36 (asymmetry 0.45) at Pa. That isn't given as a value, since the f shell may be partly filled, and this calculation can't be relied on for which of its orbitals are filled.", "In 10²¹ V/m², Vzz comes out as −0.29 (asymmetry 0.97) at Te1 and +1.46 (asymmetry 0.54) at Te2. That isn't given as a value, since it changes much with the k-points.", "At Na1, a coarser mesh of k-points changes the gradient by 51%.", "At Na2, a coarser mesh of k-points changes the gradient by 39%.", "At Na1 the asymmetry comes out as 0.03, with Vzz along c, and 23Na's coupling and highest NQR line as 0.056 and 0.028 MHz. Only Vzz is given as a value, and it shows only that the gradient is near zero, since in a metal so small a one may be mostly the k-mesh's noise.", "The gradients are those of the magnetic state, whose order, uneven filling of the orbitals or slight distortion can give a site a gradient or an asymmetry that the structure's symmetry forbids. Where it makes a site's atoms differ, the largest is given. Vzz runs from +0.041 to +0.058 at Na2, from +1.05 to +1.54 at Ce and from +1.33 to +1.46 at Te2. An NQR line leaves out the hyperfine field of that order, which would split it.", "Where the asymmetry is near 1, Vzz's sign and axis say little.", "The remaining notes are on the crystal's structure and ground state.", "A distortion to a lower symmetry strains the crystal by up to 0.2%, which is averaged out in the structure that is given.", "The ground state's Fermi level lies about 0.3 eV above a gap of about 0.5 eV, with 2 electrons between them for every 16 atoms. DFT can miss strong correlation in the 5f bands of protactinium, so the real states at the Fermi level may be quite different.", "Spin–orbit coupling takes the ground state's density of states at the Fermi level from 0.40 to 0.52 per eV per atom."]}, "run_times": {"this_property": ["r²SCAN+rVV10 single point with electric field gradients, with its SCF unconverged, 4 runs (16 atoms, spin-polarised): from 4.9 min (192 k-points) to 14 min (7×7×7 k-mesh) on 16 vCPUs (AMD EPYC), summing to 40 min.", "r²SCAN+rVV10 single point with electric field gradients, 2 runs (16 atoms, spin-polarised): 13 min (192 k-points) and 18 min (7×7×7 k-mesh) on 32 vCPUs (AMD EPYC).", "Together these used 27 vCPU-hours."]}}